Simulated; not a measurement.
{"material": "NiAl(110) on TiO₂-ended SrTiO₃(001) (cubic perovskite structure)", "family": "metal films on oxides and halides", "design": {"metal": "NiAl(110)", "substrate": "SrTiO3(001):TiO2"}, "interface": "NiAl(110) on TiO₂-ended SrTiO₃(001) (cubic perovskite structure)", "metal_structure": "caesium chloride", "model": "A clean film on a clean face, at 0 K. It is strained to a common cell with at least six of its atoms to a layer, and never to a smaller one or a multiple of that, even where the two lattices match, so it usually meets the face at many different sites. The work of adhesion is the work to part them, or twice the metal's surface energy if that is less. The contact angle follows from it by the Young–Dupré equation.", "method": "r²SCAN+rVV10 with PAW at 450 eV, in the DFT code. The learned potential PET-MAD searched for the face's reconstruction and the film's placing, and DFT relaxed the lowest that it found, with the ceramic's lower half held and the film's outer layers rigid. There is no dipole correction. Each material's crystal and surface energy, and an insulator's band edges, were calculated once beforehand, and aren't among this design's timed runs.", "check_against_measurements": {"summary": "The work of adhesion was compared with published wetting, mostly read at second hand (Harding 1970, Ogino 1973, Li 1992, Gladkikh 2015, and others). Nearly all is of liquid drops, whose works were divided by 0.78, the median ratio of the liquids' measured tensions to the calculated surface energies. On 46 pairs, changes were 0.73 J/m² off, against 0.84 for predicting none, but changes of substrate alone were no better than predicting none, and Fe, Co and Ni on silica came out about 1 J/m² too low. So the least change is supported only for a change of metal. A single contact angle, fitted to all pairs, does better, at 0.60. Pairs that reacted in the laboratory were left out, though some are allowed here, such as Ti on MgO. The angle was not scored, and the height and the barrier are unchecked. Three pairs that were found later, on Y₂O₃ and BaTiO₃, were missed by 0.4 to 0.6 J/m², and leave those figures nearly as they are. Only 16 of the listed crystals were compared, so the rest are unchecked, as are films of Sb, Bi and compounds.", "properties": {"work of adhesion": {"bar": "missed, with an error in a change of 0.73 J/m² where at most 0.45 was allowed, and 73% of signs right where 80% were needed", "least_change_taken_as_resolved": "0.8 J/m²"}}, "failed": {"a work of adhesion's change between two substrates": "an error in a change of 0.68 J/m², against a bar of 0.45 and 0.60 for predicting no change"}}, "warnings": ["A barrier below about 1 eV may be no barrier at all, since r²SCAN's Fermi level stops near its own conduction edge, which lies up to 0.8 eV below HSE06's.", "There is no Hubbard U, and no spin unless the metal is a magnet, so electrons that pass to the oxide's cations are poorly described.", "The film is perfectly ordered, and none of its elements is let gather at a face. Its contact angle is only formal."], "work_of_adhesion_J_per_m2": 1.41, "work_to_part_J_per_m2": 1.41, "work_to_part_before_sides_relax_J_per_m2": 2.45, "work_to_part_by_PET_MAD_J_per_m2": 0.92, "contact_angle_degrees": 107, "metal_surface_energy_J_per_m2": 2.0, "ceramic_surface_energy_mean_of_both_faces_J_per_m2": 1.43, "first_layer_above_highest_ceramic_atom_angstrom": 2.05, "first_layer_to_nearest_ceramic_atom": {"Al–Sr": {"least_angstrom": 4.35, "mean_angstrom": 4.39}, "Al–O": {"least_angstrom": 1.9, "mean_angstrom": 1.91}, "Al–Ti": {"least_angstrom": 2.83, "mean_angstrom": 2.86}, "Ni–Sr": {"least_angstrom": 4.54, "mean_angstrom": 4.83}, "Ni–O": {"least_angstrom": 3.12, "mean_angstrom": 3.19}, "Ni–Ti": {"least_angstrom": 2.43, "mean_angstrom": 2.95}}, "in_the_top_angstrom_of_a_cell_of_the_bare_face": "2 O and 1 Ti", "area_angstrom2": 45.6, "film_principal_strains": [0.023, -0.0355], "angle_as_laid_between_film_shortest_in_plane_bond_and_face_shortest_repeat_degrees": 11.3, "k_mesh": [5, 3, 1], "electron_barrier_with_HSE06_edges_eV": 0.2, "ceramic_HSE06_gap_on_its_mesh_eV": 3.36, "barrier_range_over_the_middle_atoms_eV": 0.41, "barrier_definition": "The bulk's HSE06 conduction edge, lined up on the electrostatic potential at the slab's middle atoms, less the slab's r²SCAN+rVV10 Fermi level. The range is the span of those atoms' line-ups. That span is between single sites of a thin, relaxed slab, and isn't the mean's error. In 173 test designs the innermost atoms alone moved the mean by at most about 0.25 eV.", "bulk_HSE06_and_r2SCAN_edges_seconds_on_16_CPUs": 19, "crystals": ["NiAl is indexed in Pm-3m, with a = 2.857 Å, as DFT relaxed it. It started from the Crystallography Open Database's entry 9008802, which PET-MAD relaxed first."], "structure_relaxed_by_PET_MAD": {"cell_angstrom": [[3.897, 3.897, 0.0], [-7.794, 3.897, 0.0], [0.0, 0.0, 29.305]], "elements": ["Sr", "Sr", "Sr", "O", "O", "O", "Ti", "Ti", "Ti", "O", "O", "O", "O", "O", "O", "Sr", "Sr", "Sr", "O", "O", "O", "Ti", "Ti", "Ti", "O", "O", "O", "O", "O", "O", "Sr", "Sr", "Sr", "O", "O", "O", "Ti", "Ti", "Ti", "O", "O", "O", "O", "O", "O", "Al", "Al", "Al", "Al", "Ni", "Ni", "Ni", "Ni", "Al", "Al", "Al", "Al", "Ni", "Ni", "Ni", "Ni", "Al", "Al", "Al", "Al", "Ni", "Ni", "Ni", "Ni", "Al", "Al", "Al", "Al", "Ni", "Ni", "Ni", "Ni"], "positions_angstrom": [[-3.896, 3.898, 5.688], [-7.793, 3.898, 5.688], [0.001, 3.898, 5.688], [-1.949, 5.846, 5.5], [1.948, 1.948, 5.5], [-1.949, 1.948, 5.5], [-1.947, 5.846, 7.4], [-5.844, 5.846, 7.4], [-1.947, 1.949, 7.4], [-3.897, 5.846, 7.446], [0.0, 1.949, 7.446], [-3.897, 1.949, 7.446], [-1.947, 3.897, 7.447], [-5.844, 3.897, 7.447], [1.95, 3.897, 7.447], [-3.897, 3.897, 9.417], [0.0, 0.0, 9.417], [0.0, 3.897, 9.417], [-1.949, 5.846, 9.417], [1.948, 1.948, 9.417], [-1.949, 1.948, 9.417], [-1.973, 5.846, 11.335], [1.939, 1.944, 11.284], [-1.955, 1.932, 11.336], [-3.91, 5.848, 11.344], [0.028, 1.954, 11.348], [-3.89, 1.945, 11.452], [-1.946, 3.9, 11.451], [-5.836, 3.92, 11.348], [1.958, 3.88, 11.348], [-4.01, 3.959, 13.267], [-3.927, 7.764, 13.378], [0.059, 3.784, 13.265], [-2.144, 6.06, 13.306], [1.989, 1.986, 13.552], [-1.728, 1.756, 13.307], [-1.893, 5.672, 15.118], [-5.898, 5.8, 15.509], [-2.125, 2.005, 15.116], [-3.753, 5.837, 15.619], [-0.008, 2.096, 15.56], [-3.901, 1.939, 14.802], [-1.958, 3.89, 14.809], [-5.688, 3.887, 15.559], [1.938, 4.031, 15.611], [-0.369, 2.493, 17.416], [-3.412, 5.462, 17.472], [1.576, 4.369, 17.471], [-5.288, 3.52, 17.408], [0.098, 0.087, 17.976], [-2.805, 2.95, 17.756], [2.01, 1.998, 18.007], [-0.932, 4.981, 17.754], [1.04, 1.032, 19.857], [-1.872, 3.968, 19.733], [3.01, 3.001, 19.836], [-3.817, 2.016, 19.735], [-1.388, 1.537, 19.685], [-4.299, 4.438, 19.664], [0.551, 3.486, 19.664], [-2.351, 6.397, 19.684], [-0.413, 2.504, 21.785], [-3.335, 5.427, 21.785], [1.536, 4.453, 21.785], [-5.284, 3.478, 21.785], [0.075, 0.068, 21.785], [-2.848, 2.991, 21.785], [2.023, 2.017, 21.785], [-0.9, 4.94, 21.785], [1.049, 1.043, 23.805], [-1.874, 3.966, 23.805], [2.997, 2.991, 23.805], [-3.822, 2.017, 23.805], [-1.387, 1.53, 23.805], [-4.31, 4.453, 23.805], [0.562, 3.478, 23.805], [-2.361, 6.401, 23.805]]}, "structure_relaxed_by_DFT": {"cell_angstrom": [[3.897, 3.897, 0.0], [-7.794, 3.897, 0.0], [0.0, 0.0, 29.305]], "elements": ["Sr", "Sr", "Sr", "O", "O", "O", "Ti", "Ti", "Ti", "O", "O", "O", "O", "O", "O", "Sr", "Sr", "Sr", "O", "O", "O", "Ti", "Ti", "Ti", "O", "O", "O", "O", "O", "O", "Sr", "Sr", "Sr", "O", "O", "O", "Ti", "Ti", "Ti", "O", "O", "O", "O", "O", "O", "Al", "Al", "Al", "Al", "Ni", "Ni", "Ni", "Ni", "Al", "Al", "Al", "Al", "Ni", "Ni", "Ni", "Ni", "Al", "Al", "Al", "Al", "Ni", "Ni", "Ni", "Ni", "Al", "Al", "Al", "Al", "Ni", "Ni", "Ni", "Ni"], "positions_angstrom": [[-3.896, 3.898, 5.688], [-7.793, 3.898, 5.688], [0.001, 3.898, 5.688], [-1.949, 5.846, 5.5], [1.948, 1.948, 5.5], [-1.949, 1.948, 5.5], [-1.947, 5.846, 7.4], [-5.844, 5.846, 7.4], [-1.947, 1.949, 7.4], [-3.897, 5.846, 7.446], [0.0, 1.949, 7.446], [-3.897, 1.949, 7.446], [-1.947, 3.897, 7.447], [-5.844, 3.897, 7.447], [1.95, 3.897, 7.447], [-3.897, 3.897, 9.417], [0.0, 0.0, 9.417], [0.0, 3.897, 9.417], [-1.949, 5.846, 9.417], [1.948, 1.948, 9.417], [-1.949, 1.948, 9.417], [-1.956, 5.85, 11.324], [1.95, 1.946, 11.307], [-1.938, 1.935, 11.325], [-3.906, 5.849, 11.329], [0.022, 1.96, 11.328], [-3.893, 1.95, 11.458], [-1.949, 3.903, 11.459], [-5.837, 3.921, 11.329], [1.949, 3.89, 11.329], [-4.008, 4.0, 13.26], [-3.913, 7.777, 13.398], [0.106, 3.783, 13.261], [-2.149, 6.087, 13.293], [1.985, 1.982, 13.494], [-1.706, 1.746, 13.294], [-1.854, 5.715, 15.076], [-5.873, 5.816, 15.527], [-2.078, 2.043, 15.078], [-3.76, 5.802, 15.567], [-0.031, 2.07, 15.537], [-3.884, 1.954, 14.763], [-1.94, 3.908, 14.761], [-5.721, 3.862, 15.538], [1.909, 4.031, 15.57], [-0.373, 2.479, 17.38], [-3.432, 5.45, 17.411], [1.559, 4.358, 17.413], [-5.311, 3.519, 17.381], [0.079, 0.075, 17.94], [-2.816, 2.943, 17.738], [2.002, 1.996, 17.952], [-0.949, 4.972, 17.739], [1.037, 1.03, 19.814], [-1.882, 3.961, 19.7], [2.997, 2.99, 19.798], [-3.827, 2.009, 19.7], [-1.393, 1.527, 19.621], [-4.3, 4.426, 19.62], [0.536, 3.488, 19.621], [-2.363, 6.395, 19.62], [-0.418, 2.499, 21.741], [-3.34, 5.422, 21.741], [1.531, 4.447, 21.741], [-5.289, 3.473, 21.741], [0.07, 0.063, 21.741], [-2.853, 2.986, 21.741], [2.018, 2.012, 21.741], [-0.905, 4.934, 21.741], [1.044, 1.038, 23.762], [-1.879, 3.96, 23.762], [2.992, 2.986, 23.762], [-3.828, 2.012, 23.762], [-1.392, 1.525, 23.762], [-4.315, 4.447, 23.762], [0.557, 3.473, 23.762], [-2.366, 6.396, 23.762]]}, "notes_on_the_results": {"warnings": ["The ceramic's highest atom, from which the height is taken, is one O that stands 0.32 Å higher than the top of the bare face. It needn't have risen alone."]}, "run_times": ["search of a film's placings with PET-MAD (77 atoms): 73 s on 16 vCPUs (AMD EPYC).", "r²SCAN+rVV10 relaxation of a slab, 5 runs (32 to 77 atoms): 66 to 415 s each on 16 vCPUs (AMD EPYC, Intel Xeon).", "r²SCAN+rVV10 levels of a slab (77 atoms): 143 s on 16 vCPUs (Intel Xeon)."]}